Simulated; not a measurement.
{"formula": "Y3Pd2Sn3", "space_group": "P-62m", "property": "relaxed structure and formation energy", "method": {"name": "r²SCAN", "program": "dft", "known_error": "On alloys and other crystals with few anions or none in our tests, it missed measured formation enthalpies by 0.05 eV per atom and volumes by 1.5% on average. Its competing phases and elements may have used any of our builds. Put on one zero, their energies agreed within 0.13 meV per atom in nine of ten, but about one magnetic run in fifty ended in another state."}, "notes": ["A learned potential took the relaxation's first steps, and DFT finished it. No distortion of lower symmetry was looked for, except any that an order of spins or orbitals brings, so the crystal may be unstable against one.", "The values with spin–orbit coupling rest on a further run, with no atom moved. All the others leave it out.", "The hull is built from a list of measured and predicted phases of these elements, in the same method. Most of those were relaxed by a learned potential and then loosely by DFT, which in a few left the potential's cell as it was.", "In our tests the cohesive energies of 22 transition metals missed by 0.4 eV per atom on average, and a compound carries its elements' errors in proportion.", "The states at the Fermi level are averaged over about 0.1 eV.", "The formation energy is relative to hcp Y (ferromagnetic in r²SCAN, unlike the real metal; the moments lower that metal by about 40 meV per Y atom), fcc Pd (ferromagnetic in r²SCAN, unlike the real metal; the moments lower that metal by about 10 meV per Pd atom) and grey Sn.", "r²SCAN puts grey tin, the reference for Sn, about 0.1 eV per atom too far below white tin, the metal (against the real difference in Mehl et al., arXiv:2010.07168). So a metal's formation energy can be about 0.1 eV too high for each Sn atom, as our fit to measured intermetallics also finds, with a wide scatter. That changes its energy above the hull only where elemental Sn is a competing phase."], "structure": {"cell": {"a": 7.613, "c": 3.747}, "sites": [["Y", "3f", 0.399, 0, 0], ["Pd", "2d", "1/3", "2/3", 0.5], ["Sn", "3g", 0.7471, 0, 0.5]], "relaxed_in": "r²SCAN", "before_relaxation": {"source": "a calculated one from the Alexandria database", "space_group": "P-62m", "cell": {"a": 7.634, "c": 3.764}, "sites": [["Y", "3f", 0.4028, 0, 0], ["Pd", "2d", "1/3", "2/3", 0.5], ["Sn", "3g", 0.7533, 0, 0.5]]}}, "values": {"formation_energy_eV_per_atom": -0.878, "energy_above_hull_meV_per_atom": 77, "cohesive_energy_eV_per_atom": 4.67, "band_gap_eV": 0.0, "states_at_fermi_level_per_eV_per_atom": 0.46, "unenhanced_sommerfeld_coefficient_mJ_per_K2_per_mol_of_atoms": 1.1, "density_g_per_cm3": 7.38, "volume_Å3_per_atom": 23.51, "magnetic_order": "none", "formation_energy_with_spin_orbit_eV_per_atom": -0.877, "band_gap_with_spin_orbit_eV": 0.0, "states_at_fermi_level_with_spin_orbit_per_eV_per_atom": 0.46, "dimensions_of_bonding": 3, "is_polar": false, "nearest_neighbours_Å": {"Pd–Sn": 2.89, "Y–Pd": 2.99}, "neighbours": {"Y": "4 Pd at 2.99 Å and 6 Sn (2 at 3.25 and 4 at 3.26 Å)", "Pd": "3 Sn at 2.89 Å and 6 Y at 2.99 Å", "Sn": "2 Pd at 2.89 Å (99° apart), 6 Y (2 at 3.25 and 4 at 3.26 Å) and 2 Sn at 3.34 Å"}, "shortest_distances_of_other_pairs_Å": {"Y–Y": 3.75, "Pd–Pd": 3.75}, "lowest_mixture_of_other_formulas": [{"formula": "YPdSn", "space_group": "Pnma", "share_of_atoms": 0.75, "formation_energy_eV_per_atom": -0.989, "structure_is_from": "the Materials Project"}, {"formula": "YSn", "space_group": "Cmcm", "share_of_atoms": 0.25, "formation_energy_eV_per_atom": -0.853, "structure_is_by_analogy": true}], "energy_above_that_mixture_meV_per_atom": 77}, "notes_on_the_results": {"notes": ["Another structure of this formula, one built by analogy with a form of Y₃Pd₂Si₃, in space group Cmcm, lies 70 meV per atom below the crystal. That structure has a formation energy of −0.948 eV per atom and 23.5 Å³ per atom, and is listed with 16 atoms in its primitive cell. On its own mesh of k-points, that structure's gap is zero in r²SCAN.", "No lower state came from starting with parallel spins."]}, "run_times": {"relaxation_and_ground_state": ["The learned potential PET-MAD, first guess at the structure, which DFT may not use (8 atoms): 19 s on 4 vCPUs (AMD EPYC).", "r²SCAN single point, 5 runs (8 atoms): from 8 s (225 k-points, light settings) to 29 s (637 k-points) on 4 vCPUs (Intel Xeon), summing to 91 s.", "r²SCAN relaxation (8 atoms, 250 k-points, 4 steps): 23 s on 4 vCPUs (Intel Xeon).", "r²SCAN relaxation (8 atoms, 637 k-points, 6 steps): 20 s on 16 vCPUs (Intel Xeon).", "r²SCAN single point with band energies (8 atoms, 275 k-points, bands at 132 k-points): 46 s on 4 vCPUs (Intel Xeon).", "r²SCAN single point with density of states (8 atoms, 128 k-points, 1,024-point k-mesh for the density of states): 18 s on 4 vCPUs (Intel Xeon).", "r²SCAN+SOC single point with density of states (8 atoms, 128 k-points, 1,024-point k-mesh for the density of states): 57 s on 16 vCPUs (Intel Xeon).", "Together these used 34 vCPU-minutes."]}}